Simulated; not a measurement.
{"formula": "Pd4Au3In4", "space_group": "Immm", "property": "relaxed structure and formation energy", "method": {"name": "r²SCAN", "program": "dft", "known_error": "On alloys and other crystals with few anions or none in our tests, it missed measured formation enthalpies by 0.05 eV per atom and volumes by 1.5% on average. Its competing phases and elements may have used any of our builds. Put on one zero, their energies agreed within 0.13 meV per atom in nine of ten, but about one magnetic run in fifty ended in another state."}, "notes": ["A learned potential took the relaxation's first steps, and DFT finished it. No distortion of lower symmetry was looked for, except any that an order of spins or orbitals brings, so the crystal may be unstable against one.", "The values with spin–orbit coupling rest on a further run, with no atom moved. All the others leave it out.", "The hull is built from a list of measured and predicted phases of these elements, in the same method. Most of those were relaxed by a learned potential and then loosely by DFT, which in a few left the potential's cell as it was.", "In our tests the cohesive energies of 22 transition metals missed by 0.4 eV per atom on average, and a compound carries its elements' errors in proportion.", "The states at the Fermi level are averaged over about 0.1 eV.", "A label such as Pd1 counts that element's sites, in the structure's order.", "The formation energy is relative to fcc Pd (ferromagnetic in r²SCAN, unlike the real metal; the moments lower that metal by about 10 meV per Pd atom), fcc Au and tetragonal In.", "Our list of phases has no other structure of this formula, so none was compared."], "structure": {"cell": {"a": 3.588, "b": 4.38, "c": 25.648}, "sites": [["Pd", "4i", 0, 0, 0.0878], ["Pd", "4i", 0, 0, 0.2515], ["Au", "2b", 0, 0.5, 0.5], ["Au", "4j", 0.5, 0, 0.3382], ["In", "4i", 0, 0, 0.4321], ["In", "4j", 0.5, 0, 0.1732]], "relaxed_in": "r²SCAN", "before_relaxation": {"source": "a calculated one from the Alexandria database", "space_group": "Immm", "cell": {"a": 3.666, "b": 4.402, "c": 25.778}, "sites": [["Pd", "4i", 0, 0, 0.0876], ["Pd", "4i", 0, 0, 0.2509], ["Au", "2b", 0, 0.5, 0.5], ["Au", "4j", 0.5, 0, 0.3372], ["In", "4i", 0, 0, 0.4315], ["In", "4j", 0.5, 0, 0.173]]}}, "values": {"formation_energy_eV_per_atom": -0.394, "energy_above_hull_meV_per_atom": 48, "cohesive_energy_eV_per_atom": 3.69, "band_gap_eV": 0.0, "states_at_fermi_level_per_eV_per_atom": 0.28, "unenhanced_sommerfeld_coefficient_mJ_per_K2_per_mol_of_atoms": 0.66, "density_g_per_cm3": 12.16, "volume_Å3_per_atom": 18.32, "magnetic_order": "none", "formation_energy_with_spin_orbit_eV_per_atom": -0.395, "band_gap_with_spin_orbit_eV": 0.0, "states_at_fermi_level_with_spin_orbit_per_eV_per_atom": 0.29, "dimensions_of_bonding": 3, "is_polar": false, "nearest_neighbours_Å": {"Pd–In": 2.69, "Au–In": 2.8}, "neighbours": {"Pd1": "6 In (2 at 2.83 and 4 at 2.88 Å) and 4 Au (2 at 2.88 and 2 at 2.90 Å)", "Pd2": "4 In (2 at 2.69 and 2 at 2.92 Å), 4 Pd at 2.83 Å and 4 Au (2 at 2.86 and 2 at 3.18 Å)", "Au1": "4 In at 2.80 Å, 4 Pd at 2.88 Å and 2 Au at 3.59 Å", "Au2": "6 In (4 at 2.85 and 2 at 3.00 Å) and 6 Pd (2 at 2.86, 2 at 2.90 and 2 at 3.18 Å)", "In1": "4 Au (2 at 2.80 and 2 at 3.00 Å), 4 Pd at 2.88 Å and 5 In (3 at 3.48 and 2 at 3.59 Å)", "In2": "6 Pd (2 at 2.69, 2 at 2.83 and 2 at 2.92 Å) and 4 Au at 2.85 Å"}, "lowest_mixture_of_other_formulas": [{"formula": "Pd2AuIn", "space_group": "P4/mmm", "share_of_atoms": 0.606, "formation_energy_eV_per_atom": -0.478, "structure_is_from": "OQMD"}, {"formula": "AuIn", "space_group": "Cmcm", "share_of_atoms": 0.242, "formation_energy_eV_per_atom": -0.28, "structure_is_from": "our own calculations"}, {"formula": "Pd2In3", "space_group": "P-3m1", "share_of_atoms": 0.151, "formation_energy_eV_per_atom": -0.556, "structure_is_from": "the Materials Project"}], "energy_above_that_mixture_meV_per_atom": 48}, "notes_on_the_results": {"notes": ["No lower state came from starting with parallel spins."]}, "run_times": {"relaxation_and_ground_state": ["The learned potential PET-MAD, first guess at the structure, which DFT may not use (11 atoms): 10 s on 4 vCPUs (Intel Xeon).", "r²SCAN single point, 5 runs (11 atoms): from 13 s (160 k-points, light settings) to 32 s (480 k-points) on 4 vCPUs (Intel Xeon), summing to 1.9 min.", "r²SCAN relaxation, 2 runs (11 atoms, 6 steps): 17 s (256 k-points) and 21 s (480 k-points) on 16 vCPUs (AMD EPYC).", "r²SCAN single point with band energies (11 atoms, 256 k-points, bands at 206 k-points): 17 s on 16 vCPUs (AMD EPYC).", "r²SCAN single point with density of states (11 atoms, 128 k-points, 1,024-point k-mesh for the density of states): 21 s on 16 vCPUs (Intel Xeon).", "r²SCAN+SOC single point with density of states (11 atoms, 128 k-points, 1,024-point k-mesh for the density of states): 43 s on 16 vCPUs (AMD EPYC).", "Together these used 40 vCPU-minutes."]}}